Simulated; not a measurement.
{"formula": "SrCaAgTe3", "space_group": "Cmcm", "property": "Bader charges", "method": {"name": "r²SCAN+rVV10, with Bader's analysis of the density", "program": "our DFT code", "known_error": "In our tests on over 100 crystals, our DFT code's and VASP's mean charges of an element differed by 0.01 e in the median, and by about 0.3 e at most, in perchlorates, where our DFT code's match a calculation with all the electrons."}, "notes": ["Sites are numbered by element in the order of the structure's list, and are given only where an element's atoms differ by 0.05 e or more.", "A Bader charge is not an oxidation state: in a salt it's usually smaller, and in an alloy it also counts how the atoms share the space.", "Our own script averages the atoms' charges, and gives any maximum of the density on a bond between two like atoms of a non-metal or metalloid to those atoms.", "Electrons between the atoms, as in an electride, count as an atom's unless the density has a maximum there.", "The values leave out spin–orbit coupling."], "values": {"mean_charges_e": {"Ag": 0.0, "Sr": 1.49, "Ca": 1.45, "Te": -0.98}, "charges_of_unlike_sites_e": {"Te1": -0.91, "Te2": -1.01}, "mean_basin_volumes_Å3": {"Ag": 22.7, "Sr": 20.6, "Ca": 14.4, "Te": 42.6}}, "structure": {"cell": {"a": 4.405, "b": 14.72, "c": 11.45}, "sites": [["Ag", "4c", 0, 0.4709, 0.25], ["Sr", "4c", 0, 0.7574, 0.25], ["Ca", "4a", 0, 0, 0], ["Te", "4c", 0, 0.0859, 0.25], ["Te", "8f", 0, 0.3518, 0.0615]], "relaxed_in": "r²SCAN+rVV10", "starting_structure": "a calculated one from the Alexandria database"}, "ground_state": {"method": "r²SCAN+rVV10", "program": "our DFT code", "energy_above_hull_meV_per_atom": 106, "magnetic_order": "none"}, "run_times": {"this_property": ["Our DFT code, r²SCAN+rVV10 single point with Bader charges (12 atoms, 288 k-points): 23 s on 16 vCPUs (Intel Xeon)."]}}